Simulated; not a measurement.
{"formula": "Nd3FeGaSe7", "space_group": "P6_3", "property": "surface energy and band edges", "of": {"face": "(1 0 -1 1)", "terminations": ["half a plane of Se, with half a plane of Se at 0.15 Å and Fe at 0.71 Å beneath it as cut", "GaSe, with half a plane of Se at 0.23 Å, half a plane of Se at 0.36 Å and Nd at 0.65 Å beneath it as cut"]}, "method": {"name": "r²SCAN on a slab", "program": "our DFT code"}, "notes": ["The cut isn't flat, but goes round some atoms.", "The cut breaks 7.0 Nd–Se (2.94 to 3.27 Å), 2.6 Fe–Se (2.62 to 2.72 Å) and 1.8 Ga–Se (2.38 Å) bonds per nm², for the two new faces together.", "The slab's two sides differ, so its energy and stress are their means, and any pair of numbers is in the order of the terminations.", "The slab is bare and stoichiometric. A learned potential (PET-OMat) chose its cut.", "The remaining notes are on the crystal's structure and ground state.", "Nd is calculated as trivalent, with its 4f electrons held in the core, so their moment and levels are left out. Its PAW file is pslibrary's, regenerated with an added f projector that was set by agreement with VASP.", "r²SCAN can choose the wrong magnetic order, or give one to a crystal that really has none."], "caution": "Some of these results are doubtful; see the notes after them.", "structure": {"cell": {"a": 10.313, "c": 6.507}, "sites": [["Nd", "6c", 0.158, 0.3762, 0], ["Fe", "2a", 0, 0, 0.319], ["Ga", "2b", "1/3", "2/3", 0.4186], ["Se", "2b", "1/3", "2/3", 0.7847], ["Se", "6c", 0.088, 0.5654, 0.2718], ["Se", "6c", 0.1019, 0.2365, 0.5787]], "relaxed_in": "r²SCAN", "starting_structure": "a measured one from the Crystallography Open Database", "slab": {"atoms": 144, "thickness_A": 15.8, "surface_cell": {"a": 12.15, "b": 19.09, "gamma": 79.6}}}, "values": {"mean_surface_energy_J_per_m2": null, "ionisation_energy_eV": null, "electron_affinity_eV": null}, "ground_state": {"method": "r²SCAN", "program": "our DFT code", "energy_above_hull_meV_per_atom": 4, "magnetic_order_without_4f_moments": "antiferromagnetic", "kind_of_order_is_decided_in_this_method": false}, "notes_on_the_results": {"notes": ["As cut, the slab seems to have an electric field inside, from a polar cut or from charge that passes between its sides, and it wasn't relaxed. Another termination of this face needn't have one. Such a field tilts a slab's levels, and makes its energy depend on its thickness. So its figures are unreliable, and none is given as a value.", "The remaining notes are on the crystal's structure and ground state.", "The magnetic order is undecided, since the states that were compared may fill their orbitals differently.", "A distortion to a lower symmetry strains the crystal by up to 0.5% and shifts atoms by up to 0.04 Å, which is averaged out in the structure that is given.", "Without a U, the gap in r²SCAN of a compound with moments on an open d shell can be several times too narrow."], "on_the_method": {"known_error": "None applies, since it gives no value."}}, "run_times": {"this_property": ["The learned potential PET-OMat, first guess at the structure, which DFT may not use (48 atoms): 11 s on 4 vCPUs (AMD EPYC).", "The learned potential PET-OMat, screening and relaxations of candidate slabs, 4 runs (at most 96 atoms): from 2.3 min (1 face) to 6.2 min (8 faces) on 16 vCPUs (AMD EPYC), summing to 14 min.", "Our DFT code, r²SCAN single point, 15 runs (spin-polarised): from 70 s (48 atoms, 3 k-points, cell with vacuum) to 33 min (144 atoms, 6 k-points, cell with vacuum) on 16 vCPUs, summing to 2.6 h.", "Our DFT code, r²SCAN single point, 2 runs (spin-polarised): 37 min (48 atoms, 195 k-points) and 46 min (144 atoms, 15 k-points, cell with vacuum) on 32 vCPUs (Intel Xeon).", "Our DFT code, r²SCAN single point, out of memory, 2 runs (144 atoms, 24 k-points, spin-polarised, cell with vacuum): 16 to 31 s each on 16 vCPUs (Intel Xeon).", "Our DFT code, r²SCAN relaxation in a fixed cell, 4 runs (spin-polarised, cell with vacuum): from 5.4 min (48 atoms, 12 k-points, 6 steps) to 15 min (96 atoms, 8 k-points, 5 steps) on 16 vCPUs, summing to 44 min.", "Our DFT code, r²SCAN relaxation in a fixed cell (96 atoms, 12 k-points, spin-polarised, cell with vacuum, 7 steps): 15 min on 32 vCPUs (Intel Xeon).", "Our DFT code, r²SCAN single point with band energies, 4 runs (spin-polarised): from 52 s (24 atoms, 12 k-points, bands at 1 k-point) to 38 min (96 atoms, 15 k-points, bands at 17 k-points, cell with vacuum) on 16 vCPUs (Intel Xeon), summing to 74 min.", "Our DFT code, HSE06 single point with band energies, 2 runs (24 atoms, 12 k-points, spin-polarised): 17 min (bands at 1 k-point) and 22 min (bands at 2 k-points) on 32 vCPUs (Intel Xeon).", "Our DFT code, HSE06 single point, with its SCF unconverged, 2 runs (48 atoms, 6 k-points, spin-polarised, cell with vacuum): 32 to 63 min each on 32 vCPUs (Intel Xeon).", "Our DFT code, HSE06 single point (48 atoms, 3 k-points, spin-polarised, cell with vacuum): 2.5 h on 32 vCPUs (Intel Xeon).", "Together these used 282 vCPU-hours.", "These runs were for 7 cuts of its faces together."]}}